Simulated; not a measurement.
{"formula": "Sr2CaUO6", "space_group": "P2_1/c", "property": "Bader charges", "method": {"name": "r²SCAN, with Bader's analysis of the density", "program": "our DFT code", "known_error": "In our tests on over 100 crystals, our DFT code's and VASP's mean charges of an element differed by 0.01 e in the median, and by about 0.3 e at most, in perchlorates, where our DFT code's match a calculation with all the electrons."}, "notes": ["A Bader charge is not an oxidation state: in a salt it's usually smaller, and in an alloy it also counts how the atoms share the space.", "Our own script averages the atoms' charges, and gives any maximum of the density on a bond between two like atoms of a non-metal or metalloid to those atoms.", "The values leave out spin–orbit coupling.", "The remaining notes are on the crystal's structure and ground state.", "Where empty 5f levels set the gap, that in r²SCAN can be far narrower than a hybrid functional's, and we haven't tested it against measurement.", "With spin–orbit coupling a gap in r²SCAN is usually too narrow, so it needn't be nearer the real one than the gap without."], "structure": {"cell": {"a": 5.929, "b": 6.087, "c": 10.301, "beta": 124.89}, "sites": [["Sr", "4e", 0.2343, 0.0482, 0.7475], ["Ca", "2a", 0, 0, 0], ["U", "2d", 0.5, 0, 0.5], ["O", "4e", 0.1678, 0.1888, 0.4509], ["O", "4e", 0.2523, 0.72, 0.4393], ["O", "4e", 0.3688, 0.0425, 0.2655]], "relaxed_in": "r²SCAN", "starting_structure": "a calculated one from the Materials Project"}, "values": {"mean_charges_e": {"Sr": 1.62, "Ca": 1.58, "U": 2.92, "O": -1.29}, "mean_basin_volumes_Å3": {"Sr": 17.1, "Ca": 11.6, "U": 14.0, "O": 15.5}}, "ground_state": {"method": "r²SCAN", "program": "our DFT code", "energy_above_hull_meV_per_atom": 0, "magnetic_order": "none"}, "run_times": {"this_property": ["Our DFT code, r²SCAN single point with Bader charges (20 atoms, 126 k-points): 15 s on 16 vCPUs (AMD EPYC)."]}}